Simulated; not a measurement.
{"formula": "Ca2AgGa2", "space_group": "C2/m", "property": "electric field gradients and quadrupole couplings", "method": {"name": "r²SCAN", "program": "dft", "known_error": "In our tests on 74 crystals, 83 quadrupole couplings of various elements lay typically 10% from the measured ones, and within 25% four times in five, though small ones can be far off."}, "notes": ["The gradients are for atoms at rest. Vzz is the tensor's principal value of largest size. A coupling is the size of eQVzz/h, for the isotope's tabulated quadrupole moment Q (Stone, IAEA, INDC(NDS)-0833, 2021). A site's number counts its element's sites in the structure's order."], "caution": "Some of these results are doubtful; see the notes after them.", "values": {"sites": {"Ca1": {"Vzz_1e21_V_per_m2": 1.13, "asymmetry": 0.11, "isotope": "43Ca", "quadrupole_coupling_size_MHz": 1.11, "highest_NQR_line_MHz": 0.238}, "Ca2": {"Vzz_1e21_V_per_m2": -0.63, "asymmetry": 0.85, "isotope": "43Ca", "quadrupole_coupling_size_MHz": 0.623, "highest_NQR_line_MHz": 0.123}, "Ag": {"Vzz_1e21_V_per_m2": 6.52, "asymmetry": 0.64}, "Ga1": {"Vzz_1e21_V_per_m2": 5.97, "asymmetry": 0.07, "Vzz_axis": "at 76° to its shortest bond (to Ga)", "isotope": "69Ga", "quadrupole_coupling_size_MHz": 24.7, "highest_NQR_line_MHz": 12.3}, "Ga2": {"Vzz_1e21_V_per_m2": 4.61, "asymmetry": 0.82, "Vzz_axis": "at 81° to its shortest bond (to Ga)", "isotope": "69Ga", "quadrupole_coupling_size_MHz": 19.1, "highest_NQR_line_MHz": 10.5}}}, "structure": {"cell": {"a": 10.574, "b": 4.614, "c": 11.011, "beta": 118.17}, "sites": [["Ca", "4i", 0.014, 0, 0.3295], ["Ca", "4i", 0.1934, 0, 0.1099], ["Ag", "4i", 0.2735, 0, 0.6487], ["Ga", "4i", 0.3631, 0, 0.4374], ["Ga", "4i", 0.4883, 0, 0.1079]], "relaxed_in": "r²SCAN", "starting_structure": "a calculated one from the Alexandria database"}, "ground_state": {"method": "r²SCAN", "program": "dft", "energy_above_hull_meV_per_atom": 32, "magnetic_order": "none"}, "notes_on_the_results": {"notes": ["By Löwdin's projections, Ga1's p orbital along the axis of Vzz holds 0.82 electrons, and the two across it 0.90 each on average; Ga2's p orbital along the axis of Vzz holds 0.86 electrons, and the two across it 0.91 each on average. These counts move charge from anions to cations, so they compare only between sites with like neighbours, and to about 0.03 electron. In our tests an imbalance of under 0.2 electron followed the gradient poorly.", "At Ca1, Ca2 and Ag, a coarser mesh of k-points may change the gradient by up to a quarter, or by 0.04 × 10²¹ V/m² where it is small.", "Where the asymmetry is near 1, Vzz's sign and axis say little."]}, "run_times": {"this_property": ["r²SCAN single point with electric field gradients, 2 runs (10 atoms): 23 s (960 k-points) and 48 s (1,920 k-points) on 16 vCPUs (AMD EPYC).", "r²SCAN single point (10 atoms, 450 k-points): 20 s on 16 vCPUs (AMD EPYC).", "Together these used 24 vCPU-minutes."]}}